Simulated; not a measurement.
{"formula": "MoZn6", "space_group": "Fm-3m", "property": "plasma frequency and Fermi velocity", "method": {"name": "r²SCAN", "program": "The DFT code and BoltzTraP2 26.3.1", "known_error": "In our tests on 28 metals, its plasma frequencies missed the measured ones by 13% in the median and were mostly too high, most of all in the magnets Fe and FeSn, at 1.7 and 2.6 times the measured."}, "notes": ["BoltzTraP2 interpolated the bands from 72 irreducible k-points. The sums over the Fermi surface are at 300 K, without spin–orbit coupling. The plasma frequency is Drude's, unscreened. All electrons are taken to have one mean free path λ, which isn't calculated. Correlations that make electrons heavier are left out.", "These are the figures of the magnetic order that is given, and can change much with that order."], "caution": "The crystal's structure or ground state is in some doubt; see the notes after the results.", "values": {"plasma_frequency_eV": 3.02, "rms_fermi_velocity_1e5_m_per_s": 3.72, "resistivity_times_mean_free_path_1e-16_ohm_m2": 26.9, "spin_polarisation_of_current_percent": -10}, "structure": {"cell": {"a": 7.62}, "sites": [["Mo", "4a", 0, 0, 0], ["Zn", "24d", 0, 0.25, 0.25]], "relaxed_in": "r²SCAN", "starting_structure": "a calculated one from the Materials Project"}, "ground_state": {"method": "r²SCAN", "program": "dft", "energy_above_hull_meV_per_atom": 4, "magnetic_order": "ferromagnetic"}, "notes_on_the_results": {"notes": ["The mean plasma frequency is 2.03 eV for the majority spin and 2.24 eV for the minority spin, which add in squares. In these sums the two spins have 0.05 and 0.35 states per eV and atom, with root-mean-square velocities of 7.40 and 2.94 × 10⁵ m/s. With one relaxation time, the current's spin polarisation is 10%, in favour of the minority spin.", "The remaining notes are on the crystal's structure and ground state.", "DFT often gives a metal weak moments that the real one lacks, so this one's may not be real."]}, "run_times": {"this_property": ["r²SCAN single point with band energies, 2 runs (7 atoms, 9×9×9 k-mesh, spin-polarised): 14 s (bands at 35 k-points) and 20 s (bands at 72 k-points) on 4 vCPUs (AMD EPYC).", "r²SCAN single point with band energies (7 atoms, 9×9×9 k-mesh, bands at 320 k-points, spin-polarised): 13 s on 16 vCPUs (AMD EPYC).", "BoltzTraP2, band interpolation and Boltzmann transport, 2 runs (7 atoms, 9 bands): 22 s (72 irreducible k-points) and 27 s (35 irreducible k-points) on 4 vCPUs (Intel Xeon).", "Together these used 9.0 vCPU-minutes."]}}